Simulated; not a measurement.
{"formula": "K2Zn2(SO4)3", "space_group": "P2_13", "property": "band gap", "method": {"name": "HSE06, without phonons or spin–orbit coupling, but for the values that name the coupling", "program": "dft"}, "notes": ["HSE06's band edges were sought on its k-mesh, at points where the ground state's bands lie at or near their edges, and where its own levels pointed to a narrower gap. So a place that symmetry doesn't fix is usually taken from those bands, and is only rough.", "Coordinates of k are in the reciprocal axes of the conventional cell."], "values": {"band_gap_eV": 6.85, "gap_type": "indirect", "valence_top_at": "near k = (0.33, 0, 0)", "conduction_bottom_at": "Γ", "least_direct_gap_eV": 6.89, "least_direct_gap_at": "Γ", "band_gap_with_spin_orbit_eV": 6.85}, "structure": {"cell": {"a": 9.919}, "sites": [["K", "4a", 0.0502, 0.0502, 0.0502], ["K", "4a", 0.8153, 0.8153, 0.8153], ["Zn", "4a", 0.3354, 0.3354, 0.3354], ["Zn", "4a", 0.592, 0.592, 0.592], ["S", "12b", 0.0194, 0.2188, 0.3769], ["O", "12b", 0.0002, 0.5779, 0.1701], ["O", "12b", 0.0036, 0.5559, 0.7567], ["O", "12b", 0.0367, 0.8109, 0.2255], ["O", "12b", 0.0967, 0.8373, 0.7444]], "relaxed_in": "r²SCAN", "starting_structure": "a calculated one from the Materials Project"}, "ground_state": {"method": "r²SCAN", "program": "dft", "energy_above_hull_meV_per_atom": 1, "band_gap_eV": 5.54, "magnetic_order": "none"}, "notes_on_the_results": {"notes": ["At their nearest, the two edges' k-points lie 0.21 Å⁻¹ apart.", "Spin–orbit coupling doesn't change the gap in r²SCAN on this structure, and so is taken not to change HSE06's."], "on_the_method": {"known_error": "In our tests on 19 crystals other than halides to which it gave over 6 eV, HSE06 missed the measured gap, mostly an edge of absorption, by 0.65 eV on average, and was usually too narrow."}}, "run_times": {"this_property": ["HSE06 single point with band energies (76 atoms, 2×2×2 k-mesh, bands at 1 k-point): 41 s on 32 vCPUs (Intel Xeon).", "r²SCAN+SOC single point with band energies (76 atoms, 3×3×3 k-mesh, with a search for the band edges over many further k-points): 17 min on 16 vCPUs (Intel Xeon).", "Together these used 4.9 vCPU-hours.", "Of these, the runs added for a study of the band edges with spin–orbit coupling (methods run: r²SCAN+SOC) used 4.5 vCPU-hours.", "A calculation may also rest on runs that weren't added for it."]}}